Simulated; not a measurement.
{"formula": "MgAuF6", "space_group": "C2/c", "property": "band gap", "method": {"name": "HSE06, without phonons or spin–orbit coupling, but for the values that name the coupling", "program": "dft", "known_error": "We have no test on such magnets, and in our tests on 44 magnetic insulators of 3d metals HSE06 missed the measured gap by 0.7 eV on average."}, "notes": ["HSE06's band edges were sought on its k-mesh, at points where the ground state's bands lie at or near their edges, and where its own levels pointed to a narrower gap. So a place that symmetry doesn't fix is usually taken from those bands, and is only rough.", "That is with the moments along c, and is only an estimate, since a magnet's band edges may be other states in the two methods.", "Coordinates of k are in the reciprocal axes of the conventional cell.", "The remaining notes are on the crystal's structure and ground state.", "r²SCAN can choose the wrong magnetic order, or give one to a crystal that really has none."], "structure": {"cell": {"a": 4.888, "b": 8.642, "c": 9.437, "beta": 90.93}, "sites": [["Mg", "4e", 0, 0.3241, 0.25], ["Au", "4a", 0, 0, 0], ["F", "8f", 0.1579, 0.1549, 0.3762], ["F", "8f", 0.177, 0.4863, 0.3783], ["F", "8f", 0.1836, 0.1723, 0.8692]], "relaxed_in": "r²SCAN", "starting_structure": "a calculated one from the Alexandria database"}, "values": {"band_gap_eV": 2.47, "gap_type": "indirect", "valence_top_at": "zone-boundary point k = (0.5, 0.5, −0.5)", "conduction_bottom_at": "zone-boundary point k = (0.5, 0.5, 0)", "least_direct_gap_eV": 2.52, "least_direct_gap_at": "near k = (0.58, 0.23, −0.16)", "band_gap_with_spin_orbit_eV": 2.43, "sizes_of_the_largest_moments_within_atomic_spheres_μB": {"Au": 0.43, "F": 0.2}}, "ground_state": {"method": "r²SCAN", "program": "dft", "energy_above_hull_meV_per_atom": 72, "band_gap_eV": 1.05, "band_gap_with_spin_orbit_eV": 1.01, "magnetic_order": "antiferromagnetic"}, "notes_on_the_results": {"notes": ["The gap with spin–orbit coupling is HSE06's, less the 0.04 eV that the coupling takes from the gap in r²SCAN on this structure.", "The remaining notes are on the crystal's structure and ground state.", "The crystal's relaxation began in space group P-31c with 16 atoms in the primitive cell, and didn't keep that symmetry."]}, "run_times": {"this_property": ["HSE06 single point with band energies (16 atoms, 45 k-points, bands at 7 k-points, spin-polarised): 43 s on 16 vCPUs (AMD EPYC)."]}}